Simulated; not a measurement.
{"formula": "Ti3RuPd2", "space_group": "P4/mmm", "property": "electric field gradients and quadrupole couplings", "method": {"name": "r²SCAN", "program": "our DFT code", "known_error": "In our tests on 74 crystals, none a known magnet or with a U, 83 quadrupole couplings lay typically 10% from the measured ones, but small ones can be far off, and in four salts with nearly degenerate d orbitals Fe's Mössbauer splittings were mostly 1.6 to 3 times too large."}, "notes": ["The gradients are for atoms at rest. Vzz is the tensor's principal value of largest size. A coupling is the size of eQVzz/h, for the isotope's tabulated quadrupole moment Q (Stone, IAEA, INDC(NDS)-0833, 2021). A site's number counts its element's sites in the structure's order.", "The gradient at Pd is what is left of large parts that cancel. In our repeats of gradients over 0.3 × 10²¹ V/m² that passed our other checks, our DFT code's and VASP's sizes differed by over a quarter at 3 of 36 sites of Pd and 12 of 55 of Pt.", "The gradients are those of the magnetic state, whose order, uneven filling of the orbitals or slight distortion can give a site a gradient or an asymmetry that the structure's symmetry forbids. Where it makes a site's atoms differ, the largest is given. An NQR line leaves out the hyperfine field of that order, which would split it.", "The remaining notes are on the crystal's structure and ground state.", "r²SCAN can give a metal moments that are too large, or that the real one lacks, and can choose the wrong order."], "caution": "Some of these results are doubtful; see the notes after them.", "values": {"sites": {"Ti1": {"Vzz_1e21_V_per_m2": 0.5, "asymmetry": 0.0, "Vzz_axis": "along c", "isotope": "49Ti", "quadrupole_coupling_size_MHz": 2.96, "highest_NQR_line_MHz": 0.634}, "Ti2": {"Vzz_1e21_V_per_m2": 0.89, "asymmetry": 0.0, "Vzz_axis": "along c", "isotope": "49Ti", "quadrupole_coupling_size_MHz": 5.31, "highest_NQR_line_MHz": 1.14}, "Ru": {"Vzz_1e21_V_per_m2": 2.28, "asymmetry": 0.0, "isotope": "101Ru", "quadrupole_coupling_size_MHz": 25.3, "highest_NQR_line_MHz": 7.59}, "Pd": {"Vzz_1e21_V_per_m2": -1.29, "asymmetry": 0.0, "isotope": "105Pd", "quadrupole_coupling_size_MHz": 20.6, "highest_NQR_line_MHz": 6.19}}}, "structure": {"cell": {"a": 3.02, "c": 10.085}, "sites": [["Ti", "1a", 0, 0, 0], ["Ti", "2g", 0, 0, 0.3473], ["Ru", "1d", 0.5, 0.5, 0.5], ["Pd", "2h", 0.5, 0.5, 0.1844]], "relaxed_in": "r²SCAN", "starting_structure": "a calculated one from the Alexandria database"}, "ground_state": {"method": "r²SCAN", "program": "our DFT code", "energy_above_hull_meV_per_atom": 38, "magnetic_order": "antiferromagnetic"}, "notes_on_the_results": {"notes": ["At Ru and Pd, a coarser mesh of k-points may change the gradient by up to a quarter, or by 0.04 × 10²¹ V/m² where it is small."]}, "run_times": {"this_property": ["Our DFT code, r²SCAN single point with electric field gradients, 2 runs (12 atoms, spin-polarised): 21 s (512 k-points) and 38 s (1,024 k-points) on 16 vCPUs (AMD EPYC)."]}}